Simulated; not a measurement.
{"formula": "C7H9NOS", "space_group": "P2_1/c", "property": "relaxed structure and formation energy", "method": {"name": "r²SCAN+rVV10", "program": "dft", "known_error": "On molecular and organic crystals with hydrogen in our tests, none with a Hubbard U, it put 14 formation energies 0.1 eV per atom below their measured enthalpies, and made volumes 5% too small, on average. Its competing phases and elements may have used any of our builds. Put on one zero, their energies agreed within 0.13 meV per atom in nine of ten, but about one magnetic run in fifty ended in another state."}, "notes": ["DFT took every step of the relaxation. No distortion of lower symmetry was looked for, except any that an order of spins or orbitals brings, so the crystal may be unstable against one.", "The hull is built from a list of measured and predicted phases of these elements, in the same method. Most of those were relaxed by a learned potential and then loosely by DFT, which in a few left the potential's cell as it was.", "The formation energy leaves out zero-point energy, which matters with so much hydrogen, and in our tests those of compounds rich in N–H bonds lay 0.06 to 0.19 eV per atom below their measured enthalpies.", "The cohesive energy is relative to free atoms, and not to free molecules.", "An organic compound can lie far above the hull and still keep, since its bonds change only over high barriers.", "The groups are judged by their atoms' distances, and leave out bonds to metals.", "A label such as C1 counts that element's sites, in the structure's order.", "The formation energy is relative to graphite, H₂ molecules, O₂ molecules, N₂ molecules and orthorhombic S₈.", "Our list of phases has no other structure of this formula, so none was compared.", "In a crystal of molecules, the gap in r²SCAN+rVV10 was typically 35 to 45% narrower than by G₀W₀ in our tests."], "values": {"formation_energy_eV_per_atom": -0.139, "energy_above_hull_meV_per_atom": 191, "cohesive_energy_eV_per_atom": 4.65, "band_gap_eV": 3.75, "gap_is_direct": false, "least_direct_gap_eV": 3.77, "density_g_per_cm3": 1.42, "volume_Å3_per_atom": 9.52, "magnetic_order": "none", "covalent_groups_of_non_metals_per_formula_unit": {"C7H9NOS": 1}, "dimensions_of_bonding": 0, "is_polar": false, "nearest_neighbours_Å": {"H–N": 1.02, "C–H": 1.08, "C–C": 1.39, "O–S": 1.51}, "neighbours": {"C1": "2 C at 1.39 Å (120° apart) and 1 S at 1.79 Å", "C2, C3, C4 and C6": "1 H at 1.08 to 1.09 Å and 2 C at 1.39 to 1.40 Å (C–C–C 119 to 121°)", "C5": "3 C (2 at 1.40 and 1 at 1.50 Å)", "C7": "3 H (2 at 1.09 and 1 at 1.10 Å) and 1 C at 1.50 Å", "H1, H3, H5, H6, H7, H8 and H9": "1 C at 1.08 to 1.10 Å", "H2 and H4": "1 N at 1.02 to 1.03 Å, facing 1 O at 1.86 to 1.94 Å (N–H···O 153 to 175°)", "O": "1 S at 1.51 Å", "N": "2 H at 1.02 and 1.03 Å (112° apart) and 1 S at 1.64 Å", "S": "1 O at 1.51 Å, 1 N at 1.64 Å and 1 C at 1.79 Å"}, "lowest_mixture_of_other_formulas": [{"formula": "C", "share_of_atoms": 0.329}, {"formula": "(NH4)2S", "space_group": "Fm-3m", "share_of_atoms": 0.217, "formation_energy_eV_per_atom": -0.377, "structure_is_from": "OQMD"}, {"formula": "CH4", "space_group": "I-43m", "share_of_atoms": 0.197, "formation_energy_eV_per_atom": -0.258, "structure_is_from": "the Materials Project"}, {"formula": "H2O", "space_group": "R-3", "share_of_atoms": 0.158, "formation_energy_eV_per_atom": -1.067, "structure_is_from": "the Materials Project"}, {"formula": "(NH4)2S5", "space_group": "P2_1/c", "share_of_atoms": 0.099, "formation_energy_eV_per_atom": -0.3, "structure_is_from": "the Materials Project"}], "energy_above_that_mixture_meV_per_atom": 191}, "structure": {"cell": {"a": 4.948, "b": 25.166, "c": 7.31, "beta": 127.32}, "sites": [["C", "4e", -0.0322, 0.1486, 0.1195], ["C", "4e", 0.0883, 0.6169, 0.0951], ["C", "4e", 0.0543, 0.1521, 0.3391], ["C", "4e", 0.2586, 0.6098, 0.5334], ["C", "4e", 0.3163, 0.5776, 0.2454], ["C", "4e", 0.401, 0.5751, 0.4655], ["C", "4e", 0.4655, 0.5398, 0.1702], ["H", "4e", -0.026, 0.1207, 0.5746], ["H", "4e", 0.0598, 0.7248, 0.7939], ["H", "4e", 0.2279, 0.1827, 0.4558], ["H", "4e", 0.3426, 0.7247, 0.7328], ["H", "4e", 0.3283, 0.6078, 0.7053], ["H", "4e", 0.5492, 0.561, 1.082], ["H", "4e", 0.2775, 0.5103, 0.0495], ["H", "4e", 0.3166, 0.0185, 0.1847], ["H", "4e", 0.5853, 0.5458, 0.5869], ["O", "4e", 0.2874, 0.2384, 0.2096], ["N", "4e", 0.147, 0.7049, 0.7168], ["S", "4e", 0.1817, 0.1918, 0.0493]], "relaxed_in": "r²SCAN+rVV10", "before_relaxation": {"source": "a measured one from the Crystallography Open Database", "space_group": "P2_1/c", "cell": {"a": 5.024, "b": 26.279, "c": 7.394, "beta": 126.15}, "sites": [["C", "4e", 0.0121, 0.1505, 0.1582], ["C", "4e", 0.0441, 0.6188, 0.0624], ["C", "4e", 0.0907, 0.1537, 0.3711], ["C", "4e", 0.1972, 0.6125, 0.4853], ["C", "4e", 0.2501, 0.5804, 0.2017], ["C", "4e", 0.3267, 0.5784, 0.4145], ["C", "4e", 0.3957, 0.5429, 0.1259], ["H", "4e", 0.0064, 0.1215, 0.5802], ["H", "4e", 0.047, 0.72, 0.739], ["H", "4e", 0.2325, 0.179, 0.4691], ["H", "4e", 0.246, 0.7217, 0.655], ["H", "4e", 0.2504, 0.6099, 0.6287], ["H", "4e", 0.3128, 0.5501, 0.9738], ["H", "4e", 0.3349, 0.5089, 0.1355], ["H", "4e", 0.3685, 0.0459, 0.2795], ["H", "4e", 0.4697, 0.5532, 0.5128], ["O", "4e", 0.3094, 0.2378, 0.2372], ["N", "4e", 0.1102, 0.7053, 0.6722], ["S", "4e", 0.212, 0.1934, 0.0833]]}}, "measured": ["The calculation began from the structure of COD 7210911 (Eccles et al., CrystEngComm, 2013, doi:10.1039/c3ce40932e)."], "notes_on_the_results": {"notes": ["Its volume ends 8% smaller than in the measured structure from which it began. The calculation leaves out thermal and zero-point expansion.", "The strongest bonds, judged by their lengths, form separate C₇H₉ONS groups, and the shortest contact between those is H–O at 1.86 Å. Between atoms other than H it is O–N at 2.89 Å.", "No moments survive from a start with parallel spins.", "The band gap is indirect, from a point near k = (0.15, 0, −0.3) to the zone-boundary point k = (0.5, 0, 0). The least direct gap lies at the zone-boundary point k = (0.5, 0, 0). Here k is in the reciprocal axes of the conventional cell."]}, "run_times": {"relaxation_and_ground_state": ["The learned potential PET-MAD, first guess at the structure, which DFT may not use (76 atoms): 35 s on 4 vCPUs (AMD EPYC).", "r²SCAN+rVV10 single point, 2 runs (76 atoms, spin-polarised): 18 s (18 k-points) and 26 s (15 k-points) on 16 vCPUs (Intel Xeon).", "r²SCAN+rVV10 relaxation, 7 runs (76 atoms): from 10 s (12 k-points, 4 steps) to 2.4 min (15 k-points, 22 steps) on 16 vCPUs, summing to 5.0 min.", "r²SCAN+rVV10 single point with band energies, 2 runs (76 atoms, 16 k-points): 27 s (bands at 36 k-points) and 41 s (bands at 69 k-points) on 16 vCPUs (Intel Xeon).", "Together these used 1.9 vCPU-hours."]}}